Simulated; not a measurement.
{"formula": "Ba3Zr2MoO9", "space_group": "C2/m", "property": "phonon spectrum", "method": {"name": "harmonic phonons by finite displacements in r²SCAN+U", "program": "The DFT code for the forces and phonopy 4.13 for the interpolation, with our own scripts for the force constants and sums", "known_error": "In our tests of r²SCAN on magnetic insulators, mostly with a U, the highest optical frequency at Γ, without any longitudinal shift, was typically 1% from the measured one and at worst 35% (17 crystals), and the entropy, which lacks the spins' part, up to 22% too low (4)."}, "notes": ["The force constants are from frozen waves at 6 distinct wavevectors, on a superlattice that is at least 11 Å across.", "The LO–TO splitting is from Born charges and ε∞ found by perturbation theory with PBEsol+U, on the crystal as relaxed in PBEsol+U, with a U of 4.38 eV on Mo, so the longitudinal modes and the highest frequency are less sure than the rest.", "The optical frequencies at Γ are without the shift of the longitudinal modes.", "The sums over the modes are given whether or not the crystal survives to each temperature, and leave out anharmonicity, thermal expansion and the spins' part.", "An instability between the calculated wavevectors could be missed, as could a weak one to a uniform strain.", "The Debye temperature is that of a Debye spectrum with the same mean frequency, and can lie far from the usual one, which rests on the sound waves.", "The dispersion's lines are in the reciprocal axes of the conventional cell, and run from Γ up to the wave that doubles the primitive cell. A point with * is interpolated, which is least sure for the lowest branches, and can make a real mode imaginary. At ζ = 0 the longitudinal modes have their shift for that direction.", "Wavevectors q are in the reciprocal axes of the conventional cell.", "The remaining notes are on the crystal's structure and ground state.", "The gap in r²SCAN+U may be too narrow, but a U on Mo or W can also open a gap in a crystal that is really a metal.", "r²SCAN+U can choose the wrong magnetic order, or give one to a crystal that really has none.", "With a U, an order of the d orbitals can distort a crystal far more than it really does."], "caution": "Some of these results are doubtful; see the notes after them.", "values": {"has_imaginary_modes": false, "highest_frequency_cm-1": 795, "optical_frequencies_at_gamma_cm-1": [92, 96, 96, 97, 99, 100, 117, 117, 125, 132, 140, 143, 143, 152, 156, 196, 198, 248, 252, 253, 262, 267, 275, 280, 283, 290, 313, 324, 348, 356, 362, 396, 403, 489, 501, 502, 528, 536, 539, 579, 764, 784], "highest_longitudinal_frequency_at_gamma_cm-1": 785, "frequencies_at_zone_boundary_cm-1": {"q = (0, 0, 1/2)": [68, 69, 70, 72, 74, 83, 83, 96, 105, 107, 108, 109, 147, 147, 150, 152, 167, 172, 196, 208, 232, 247, 269, 269, 279, 282, 291, 303, 307, 325, 328, 354, 357, 384, 409, 414, 508, 510, 513, 519, 541, 581, 718, 727, 795], "q = (1, 0, 0)": [79, 80, 81, 89, 90, 93, 93, 98, 100, 100, 151, 157, 166, 175, 179, 190, 196, 199, 212, 223, 227, 227, 248, 252, 263, 282, 284, 303, 306, 308, 331, 361, 361, 413, 422, 425, 466, 507, 513, 522, 546, 556, 725, 727, 780], "q = (1/2, 1/2, 0)": [80, 82, 83, 86, 88, 92, 92, 96, 106, 117, 147, 157, 157, 172, 172, 186, 194, 199, 206, 221, 230, 243, 256, 277, 280, 290, 292, 296, 319, 322, 337, 353, 368, 395, 416, 419, 475, 504, 506, 523, 524, 581, 739, 748, 759], "q = (1, 0, 1/2)": [82, 82, 90, 90, 91, 92, 92, 102, 127, 131, 139, 142, 144, 170, 171, 188, 188, 208, 208, 215, 216, 228, 241, 249, 274, 278, 280, 295, 298, 324, 336, 342, 352, 410, 419, 449, 493, 495, 508, 515, 531, 542, 698, 760, 772], "q = (1/2, 1/2, 1/2)": [83, 85, 88, 90, 90, 91, 93, 99, 121, 136, 137, 149, 160, 169, 172, 180, 188, 207, 218, 228, 245, 257, 258, 267, 274, 275, 287, 289, 302, 320, 336, 342, 355, 397, 417, 436, 478, 482, 508, 516, 541, 573, 729, 746, 760]}, "dispersion_cm-1": {"(ζ, 0, 0)": {"ζ = 0": [0, 0, 0, 93, 96, 96, 97, 99, 100, 117, 121, 132, 140, 140, 143, 147, 152, 156, 196, 213, 250, 253, 262, 267, 275, 278, 283, 290, 290, 324, 348, 354, 362, 389, 396, 403, 496, 501, 528, 535, 539, 579, 667, 764, 784], "ζ = 1/2*": [52, 56, 86, 91, 93, 94, 96, 97, 99, 110, 128, 133, 151, 159, 165, 166, 184, 188, 204, 214, 238, 243, 244, 258, 268, 272, 285, 286, 298, 338, 342, 357, 358, 399, 412, 415, 495, 501, 510, 523, 543, 572, 685, 758, 782], "ζ = 1": [79, 80, 81, 89, 90, 93, 93, 98, 100, 100, 151, 157, 166, 175, 179, 190, 196, 199, 212, 223, 227, 227, 248, 252, 263, 282, 284, 303, 306, 308, 331, 361, 361, 413, 422, 425, 466, 507, 513, 522, 546, 556, 725, 727, 780]}, "(0, ζ, 0)": {"ζ = 0": [0, 0, 0, 92, 96, 96, 97, 99, 100, 117, 125, 131, 137, 140, 143, 145, 152, 156, 198, 231, 248, 252, 262, 267, 275, 280, 283, 284, 313, 324, 348, 356, 361, 386, 396, 403, 489, 502, 528, 536, 538, 579, 684, 764, 784], "ζ = 1/2*": [76, 78, 83, 88, 90, 91, 96, 98, 108, 144, 147, 147, 157, 157, 160, 193, 200, 205, 211, 214, 217, 258, 269, 273, 274, 277, 294, 311, 315, 332, 333, 342, 360, 407, 411, 419, 481, 493, 497, 524, 542, 573, 741, 751, 756], "ζ = 1": [79, 80, 81, 89, 90, 93, 93, 98, 100, 100, 151, 157, 166, 175, 179, 190, 196, 199, 212, 223, 227, 227, 248, 252, 263, 282, 284, 303, 306, 308, 331, 361, 361, 413, 422, 425, 466, 507, 513, 522, 546, 556, 725, 727, 780]}, "(0, 0, ζ)": {"ζ = 0": [0, 0, 0, 92, 96, 96, 97, 99, 100, 117, 123, 132, 138, 140, 143, 144, 152, 156, 196, 225, 250, 253, 262, 266, 267, 275, 283, 290, 311, 324, 348, 354, 362, 389, 396, 403, 493, 501, 528, 534, 539, 579, 676, 764, 785], "ζ = 1/4*": [44, 44, 72, 87, 87, 93, 95, 103, 104, 105, 106, 110, 126, 132, 140, 158, 165, 179, 201, 222, 242, 245, 249, 262, 271, 284, 298, 301, 309, 323, 332, 359, 359, 385, 397, 414, 498, 504, 524, 527, 540, 580, 691, 751, 791], "ζ = 1/2": [68, 69, 70, 72, 74, 83, 83, 96, 105, 107, 108, 109, 147, 147, 150, 152, 167, 172, 196, 208, 232, 247, 269, 269, 279, 282, 291, 303, 307, 325, 328, 354, 357, 384, 409, 414, 508, 510, 513, 519, 541, 581, 718, 727, 795]}}, "density_of_states": {"bin_width_cm-1": 40, "percent_of_modes": [0, 4, 17, 9, 9, 8, 10, 9, 7, 2, 5, 0, 7, 4, 2, 0, 0, 1, 4, 2]}, "mean_frequency_cm-1": 291, "mean_frequency_by_element_cm-1": {"Ba": 100, "Zr": 234, "Mo": 247, "O": 371}, "debye_temperature_of_the_mean_frequency_K": 557, "widest_gap_cm-1": 76, "branch_groups": [{"branches": 36, "range_cm-1": [0, 449], "kinetic_energy_percent": {"O": 51, "Ba": 25, "Zr": 16}}, {"branches": 6, "range_cm-1": [466, 584], "kinetic_energy_percent": {"O": 98}}, {"branches": 3, "range_cm-1": [660, 795], "kinetic_energy_percent": {"O": 97}}], "zero_point_energy_meV_per_atom": 54.0, "vibrational_free_energy_meV_per_atom": {"50 K": 54, "100 K": 52, "200 K": 39, "298 K": 18, "600 K": -84, "1000 K": -277}, "vibrational_entropy_J_per_K_mol_atoms": {"50 K": 1.9, "100 K": 6.9, "200 K": 16.6, "298 K": 24.2, "600 K": 39.9, "1000 K": 52.2}, "isochoric_heat_capacity_J_per_K_mol_atoms": {"50 K": 4.3, "100 K": 10.4, "200 K": 17.5, "298 K": 20.6, "600 K": 23.6, "1000 K": 24.4}, "isochoric_specific_heat_at_298_K_J_per_g_K": 0.371, "mean_on_site_force_constant_N_per_m": {"Ba": 96, "Zr": 349, "Mo": 414, "O": 162}, "rms_displacement_along_one_axis_at_298_K_Å": {"Ba": 0.081, "Zr": 0.055, "Mo": 0.052, "O": 0.091}, "rms_displacement_along_one_axis_at_0_K_Å": {"Ba": 0.037, "Zr": 0.031, "Mo": 0.03, "O": 0.061}, "rms_displacement_by_axis_at_298_K_Å": {"Ba": {"a": 0.081, "b": 0.081, "c": 0.081}, "Zr": {"a": 0.054, "b": 0.055, "c": 0.055}, "Mo": {"a": 0.051, "b": 0.052, "c": 0.052}, "O": {"a": 0.09, "b": 0.091, "c": 0.091}}}, "structure": {"cell": {"a": 10.247, "b": 5.866, "c": 7.218, "beta": 90.68}, "sites": [["Ba", "2a", 0, 0, 0], ["Ba", "4i", 0.3328, 0, 0.6645], ["Zr", "4i", 0.3329, 0, 0.1695], ["Mo", "2c", 0, 0, 0.5], ["O", "2b", 0, 0.5, 0], ["O", "4e", 0.25, 0.25, 0], ["O", "4i", 0.169, 0, 0.3353], ["O", "8j", 0.0794, 0.2444, 0.6632]], "relaxed_in": "r²SCAN+U (U = 2.7 eV on Mo)", "starting_structure": "a calculated one from the Alexandria database"}, "ground_state": {"method": "r²SCAN+U", "program": "dft", "energy_above_hull_meV_per_atom": 1, "magnetic_order": "antiferromagnetic"}, "notes_on_the_results": {"notes": ["The zone's boundary is listed only where a wave doubles the cell. The softest mode there has 98% of its kinetic energy on O. O moves furthest.", "The forces are those of its calculated antiferromagnetic order at 0 K.", "Its d or f orbitals are ordered, and how its modes split depends on which of their states the search found.", "The remaining notes are on the crystal's structure and ground state.", "The crystal's relaxation began in space group P-3m1 with 15 atoms in the primitive cell, and didn't keep that symmetry."]}, "run_times": {"this_property": ["r²SCAN+U single point, 131 runs (spin-polarised): from 45 s (30 atoms, 64 k-points) to 3.5 min (60 atoms, 32 k-points) on 16 vCPUs, summing to 4.0 h.", "PBEsol+U single point, 2 runs (30 atoms, 24 k-points, spin-polarised): 33 to 38 s each on 4 vCPUs (AMD EPYC).", "PBEsol+U single point, 2 runs (30 atoms, spin-polarised): 18 s (108 k-points) and 24 s (128 k-points) on 16 vCPUs (AMD EPYC).", "PBEsol+U search for the lowest filling of the orbitals (30 atoms, 9 k-points, spin-polarised, light settings): 1.8 min on 4 vCPUs (AMD EPYC).", "PBEsol+U relaxation, 2 runs (30 atoms, spin-polarised): 12 s (45 k-points, 2 steps) and 26 s (24 k-points, 7 steps) on 16 vCPUs (AMD EPYC).", "PBEsol+U single point with band energies, 3 runs (30 atoms, 108 k-points, spin-polarised): from 26 s (bands at 20 k-points) to 47 s (bands at 102 k-points) on 16 vCPUs (AMD EPYC), summing to 1.7 min.", "PBEsol+U DFPT permittivity and Born charges with their ground state (30 atoms, 60 k-points, further k-points of its own for the field's response, spin-polarised): 3.5 min on 16 vCPUs (AMD EPYC).", "phonopy, phonon spectrum and thermal properties from given force constants (15 atoms): 5 s on 4 vCPUs (AMD EPYC).", "phonopy, phonon density of states from given force constants (15 atoms): 3 s on 4 vCPUs (AMD EPYC).", "phonopy, phonon dispersion from given force constants (15 atoms): 1 s on 4 vCPUs (AMD EPYC).", "Together these used 66 vCPU-hours."]}}